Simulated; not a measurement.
{"material": "amorphous SiO₂/largely crystalline HfO₂ with an oxide layer of 75% Mg and 25% Ta", "family": "dipole layers between amorphous silica and largely crystalline hafnia", "design": {"dopant": "Mg", "codopant": "Ta", "share": 25}, "added_cations_1e14_per_cm2": {"Mg": 5.44, "Ta": 1.81}, "method": "Learned potentials made this structure. NEP89 quenched the two films, and PET-MAD relaxed them, and then, with every mass set to 25 u, melted the middle of the stack at 5000 K, held it at 3200 K for 4.5 ps, cooled it to 1400 K in 9 ps and then to 100 K, and relaxed it. r²SCAN at 500 eV (PAW, Γ point, dipole correction) then relaxed it for up to 12 steps, towards 0.12 eV/Å. Atoms tagged 0 stayed where the potentials put them, and those tagged 2 moved as one body. The undoped stacks' and crystalline oxides' values were calculated beforehand in the DFT code, with the same PAW files. A threshold shift is the vacuum step of a blank, which is the same stack with a layer of HfO₂, less this stack's.", "check_against_measurements": "This method missed its check: for six elements, differences between mean shifts were 0.32 V off, where 0.25 was allowed and predicting no change gives 0.44. That supports a large change's direction, and not its size. The other quantities are unchecked.", "limits": "There is no silicon channel, gate metal or fixed charge, and the layer was put at the interface by hand. The potentials have no explicit long-range electrostatics. PET-MAD's energies favour large dipoles more than r²SCAN's do, so it probably exaggerates differences between layers. The slab's free faces can set its gap. The melt's height is fixed by an assumed volume for each oxide, which the added thickness mostly repeats.", "note": "This is one small glass. Its step scatters from glass to glass by 0.6 to 1.2 V, depending on the layer, so only the mean of many is a prediction. A state's shares are as the DFT code divides it among the atoms, and another division would give other shares.", "zero_of_the_shifts": "The blank only adds HfO₂ to HfO₂, which should shift nothing, yet its vacuum step lies 0.26 ± 0.05 V from that of the stack with no layer, for an unknown cause. So the zero of these shifts is unsure by about that much, and those from the blank were mostly more negative than the measured ones.", "threshold_shift_of_all_cells_V": {"mean": -0.267, "standard_error": 0.081, "cells": 128, "mean_from_the_stack_with_no_layer": -0.003}, "r2SCAN": {"vacuum_step_hafnia_less_silica_eV": -1.107, "slab_gap_eV": 3.986, "highest_filled_state_shares": {"Si": 0.01, "O": 0.94, "Hf": 0.04, "Mg": 0.01, "Ta": 0.0}, "lowest_empty_state_shares": {"Si": 0.01, "O": 0.35, "Hf": 0.16, "Mg": 0.0, "Ta": 0.48}, "threshold_shift_V": -0.16, "largest_force_left_eV_per_angstrom": 0.106, "dopants": {"Mg": {"effective_coordination_number": 4.12, "oxygen_bond_angstrom": 1.98, "share_of_its_oxygens_on_Si": 0.59, "share_of_its_oxygens_on_Hf": 0.55}, "Ta": {"effective_coordination_number": 4.75, "oxygen_bond_angstrom": 1.927, "share_of_its_oxygens_on_Si": 0.3, "share_of_its_oxygens_on_Hf": 0.5}}, "Si_O_Si_bridges": 39, "oxygens_on_one_Si": 18, "O_O_bonds": 0}, "structure_from_the_learned_potentials": {"cell_angstrom": [10.5, 10.5, 28.0], "elements": "Si O Si O O O O O O Si O O Si O O O Si O O O Si O O O Si O O O O O Si O Si Si Si Si Si Si O O O O O Si Si O O O Si O O Si O Si Si O O Si O Si O O O O Si O O O O O Si O O O O Hf O O O O Hf O O Hf O Hf Hf O O O O O Hf O Hf O Hf O Hf Hf Hf O Hf O Hf O Hf O Hf O O Hf O O Hf O Hf O O O O O O Hf Hf Hf Hf O O O O Hf O O O O O O O O O Hf O O O O O O O O O Mg Mg Mg Mg Ta Mg O O O Ta O Mg", "tags": "1101011001111011100000001111101011110001110010010010100110011011100100011222211212221212111121121112121222112221121122111211122112222222111122121111111111111111111", "positions_angstrom": [[8.102, 0.613, 15.416], [4.847, 2.448, 12.236], [9.562, 9.841, 6.336], [9.808, 4.337, 11.194], [8.583, 8.67, 5.728], [0.602, 2.036, 11.709], [1.577, 10.342, 9.959], [3.155, 3.699, 7.891], [9.185, 4.072, 5.631], [3.166, 5.374, 11.275], [3.545, 1.089, 8.896], [4.629, 0.715, 14.145], [7.566, 7.624, 9.581], [2.905, 9.26, 7.624], [10.374, 8.425, 15.306], [5.973, 2.95, 9.987], [2.962, 10.129, 9.058], [1.441, 1.63, 7.327], [7.373, 2.01, 5.811], [2.531, 6.176, 7.341], [7.741, 3.559, 6.262], [5.068, 5.57, 7.621], [2.299, 7.861, 5.401], [6.284, 1.317, 8.082], [1.281, 0.553, 11.402], [1.103, 3.072, 9.543], [8.621, 8.785, 10.008], [1.322, 0.14, 15.0], [3.376, 5.826, 14.673], [8.574, 0.166, 7.353], [5.331, 9.032, 11.03], [7.752, 3.458, 7.918], [2.265, 6.664, 13.803], [7.254, 2.392, 9.04], [5.73, 3.666, 11.491], [1.736, 1.682, 15.399], [7.122, 0.737, 6.826], [2.515, 6.272, 5.724], [0.587, 4.054, 7.347], [5.08, 8.807, 12.617], [6.3, 10.369, 10.846], [3.264, 5.7, 9.696], [2.121, 0.061, 5.423], [1.067, 1.28, 5.758], [8.48, 5.306, 11.504], [4.037, 5.784, 5.247], [10.129, 0.573, 5.424], [0.029, 10.16, 11.961], [3.575, 5.255, 8.175], [0.416, 9.106, 6.848], [7.223, 4.219, 11.824], [7.108, 8.424, 6.427], [7.072, 9.929, 15.254], [5.492, 5.781, 6.06], [1.964, 9.177, 6.298], [4.028, 9.338, 10.085], [2.762, 0.684, 12.168], [1.657, 3.068, 8.063], [7.347, 8.009, 7.987], [0.696, 3.508, 11.024], [8.118, 6.158, 10.11], [6.373, 9.893, 6.268], [2.786, 6.614, 12.235], [2.015, 4.268, 11.595], [3.723, 1.597, 13.156], [0.985, 2.749, 5.049], [1.237, 5.369, 5.175], [8.244, 1.586, 10.0], [6.233, 7.219, 5.794], [6.572, 4.59, 5.734], [0.334, 4.105, 5.746], [8.046, 9.238, 12.771], [0.613, 1.498, 19.203], [2.34, 8.146, 21.131], [0.577, 3.213, 22.946], [4.089, 7.033, 21.417], [5.835, 5.626, 20.932], [9.151, 0.842, 14.215], [6.586, 3.811, 18.505], [7.594, 0.406, 22.883], [7.578, 2.5, 17.565], [4.085, 3.217, 22.944], [0.584, 0.404, 22.888], [4.083, 1.782, 21.419], [8.876, 0.714, 16.907], [0.589, 7.03, 21.424], [9.629, 5.395, 18.748], [7.581, 3.216, 22.942], [6.182, 8.97, 17.94], [2.724, 2.348, 14.232], [4.086, 1.595, 19.352], [2.349, 7.353, 17.155], [9.332, 4.366, 22.519], [3.865, 9.658, 18.758], [5.511, 5.347, 18.859], [2.328, 0.369, 20.934], [9.522, 0.098, 18.738], [3.759, 4.578, 18.526], [6.706, 8.323, 13.972], [2.331, 4.365, 22.519], [2.457, 0.621, 18.669], [5.833, 2.897, 21.124], [9.438, 6.252, 14.726], [4.082, 5.657, 22.885], [0.579, 1.779, 21.417], [4.096, 8.465, 22.946], [7.733, 7.615, 17.437], [0.528, 6.814, 19.383], [5.834, 4.367, 22.513], [7.589, 8.466, 22.944], [5.84, 8.149, 21.122], [5.629, 0.251, 18.842], [8.81, 4.524, 14.971], [9.332, 5.626, 20.938], [2.315, 5.946, 18.763], [5.692, 6.374, 17.06], [9.342, 9.618, 22.515], [9.343, 8.147, 21.13], [5.801, 1.357, 17.265], [8.787, 6.27, 12.742], [0.901, 9.819, 17.805], [0.594, 8.462, 22.951], [4.145, 7.035, 19.228], [4.372, 8.215, 17.348], [8.463, 10.282, 11.173], [7.585, 1.782, 21.413], [5.842, 9.615, 22.514], [9.237, 3.471, 18.072], [9.34, 6.345, 17.069], [5.837, 0.373, 20.932], [7.58, 5.658, 22.891], [7.589, 7.032, 21.418], [4.086, 0.406, 22.887], [2.33, 2.894, 21.134], [9.338, 0.372, 20.927], [2.326, 5.621, 20.936], [5.052, 8.038, 15.331], [5.351, 3.97, 15.355], [3.282, 9.62, 16.296], [6.121, 6.303, 13.69], [0.583, 5.654, 22.896], [2.341, 9.615, 22.519], [7.657, 1.182, 19.199], [9.331, 2.9, 21.125], [0.977, 4.603, 18.253], [7.445, 2.136, 15.471], [2.335, 1.727, 16.95], [7.576, 6.465, 19.131], [4.679, 4.866, 11.575], [0.456, 2.627, 15.593], [2.306, 8.218, 14.29], [0.581, 2.891, 17.561], [9.319, 2.796, 14.596], [5.122, 1.099, 9.841], [3.915, 9.36, 14.314], [1.474, 8.877, 16.202], [10.276, 9.809, 13.873], [8.864, 8.854, 18.44], [7.816, 7.402, 15.381], [6.143, 7.785, 10.365], [5.185, 5.771, 15.152], [0.836, 6.031, 14.089], [5.391, 2.013, 15.477]]}, "structure_after_r2SCAN": {"cell_angstrom": [10.5, 10.5, 28.0], "elements": "Si O Si O O O O O O Si O O Si O O O Si O O O Si O O O Si O O O O O Si O Si Si Si Si Si Si O O O O O Si Si O O O Si O O Si O Si Si O O Si O Si O O O O Si O O O O O Si O O O O Hf O O O O Hf O O Hf O Hf Hf O O O O O Hf O Hf O Hf O Hf Hf Hf O Hf O Hf O Hf O Hf O O Hf O O Hf O Hf O O O O O O Hf Hf Hf Hf O O O O Hf O O O O O O O O O Hf O O O O O O O O O Mg Mg Mg Mg Ta Mg O O O Ta O Mg", "tags": "1101011001111011100000001111101011110001110010010010100110011011100100011222211212221212111121121112121222112221121122111211122112222222111122121111111111111111111", "positions_angstrom": [[8.113, 0.617, 15.116], [4.871, 2.39, 12.064], [9.562, 9.841, 6.336], [9.824, 4.325, 11.196], [8.583, 8.67, 5.728], [0.599, 2.018, 11.687], [1.574, 10.394, 9.821], [3.155, 3.699, 7.891], [9.185, 4.072, 5.631], [3.174, 5.349, 11.241], [3.587, 1.119, 8.842], [4.608, 0.707, 13.98], [7.608, 7.596, 9.548], [2.905, 9.26, 7.624], [10.354, 8.427, 15.111], [5.984, 2.995, 9.914], [2.992, 10.167, 9.0], [1.441, 1.63, 7.327], [7.373, 2.01, 5.811], [2.531, 6.176, 7.341], [7.741, 3.559, 6.262], [5.068, 5.57, 7.621], [2.299, 7.861, 5.401], [6.284, 1.317, 8.082], [1.282, 0.554, 11.279], [1.098, 3.056, 9.537], [8.688, 8.736, 9.946], [1.317, 0.128, 14.735], [3.385, 5.798, 14.524], [8.574, 0.166, 7.353], [5.363, 9.037, 10.911], [7.752, 3.458, 7.918], [2.265, 6.641, 13.678], [7.254, 2.392, 9.016], [5.752, 3.671, 11.422], [1.713, 1.678, 15.118], [7.122, 0.737, 6.826], [2.515, 6.272, 5.724], [0.587, 4.054, 7.347], [5.075, 8.845, 12.487], [6.346, 10.354, 10.727], [3.272, 5.699, 9.68], [2.121, 0.061, 5.423], [1.067, 1.28, 5.758], [8.486, 5.302, 11.43], [4.037, 5.784, 5.247], [10.129, 0.573, 5.424], [0.052, 10.121, 11.782], [3.575, 5.255, 8.175], [0.416, 9.106, 6.848], [7.246, 4.2, 11.77], [7.108, 8.424, 6.427], [7.089, 9.918, 15.023], [5.492, 5.781, 6.06], [1.964, 9.177, 6.298], [4.046, 9.345, 10.007], [2.781, 0.654, 11.997], [1.657, 3.068, 8.063], [7.347, 8.009, 7.987], [0.706, 3.497, 11.016], [8.132, 6.103, 10.014], [6.373, 9.893, 6.268], [2.779, 6.629, 12.118], [2.038, 4.238, 11.571], [3.722, 1.579, 12.976], [0.985, 2.749, 5.049], [1.237, 5.369, 5.175], [8.267, 1.62, 9.974], [6.233, 7.219, 5.794], [6.572, 4.59, 5.734], [0.334, 4.105, 5.746], [8.101, 9.195, 12.617], [0.654, 1.509, 18.9], [2.374, 8.115, 20.808], [0.611, 3.181, 22.623], [4.123, 7.001, 21.094], [5.869, 5.594, 20.609], [9.127, 0.83, 13.879], [6.672, 3.833, 18.21], [7.627, 0.374, 22.56], [7.621, 2.514, 17.238], [4.119, 3.185, 22.621], [0.618, 0.372, 22.566], [4.117, 1.75, 21.096], [8.916, 0.729, 16.586], [0.623, 6.998, 21.101], [9.649, 5.361, 18.459], [7.615, 3.184, 22.619], [6.2, 8.979, 17.649], [2.716, 2.371, 13.988], [4.115, 1.592, 19.025], [2.36, 7.346, 16.883], [9.365, 4.334, 22.196], [3.911, 9.648, 18.509], [5.531, 5.313, 18.557], [2.361, 0.338, 20.611], [9.556, 0.12, 18.434], [3.793, 4.554, 18.196], [6.721, 8.313, 13.759], [2.365, 4.333, 22.196], [2.499, 0.608, 18.36], [5.867, 2.866, 20.801], [9.445, 6.218, 14.583], [4.116, 5.625, 22.562], [0.613, 1.748, 21.094], [4.129, 8.433, 22.623], [7.745, 7.631, 17.196], [0.558, 6.781, 19.066], [5.868, 4.335, 22.19], [7.623, 8.434, 22.621], [5.874, 8.118, 20.799], [5.675, 0.26, 18.534], [8.801, 4.485, 14.736], [9.366, 5.594, 20.615], [2.335, 5.906, 18.447], [5.74, 6.374, 16.806], [9.376, 9.586, 22.192], [9.376, 8.116, 20.808], [5.835, 1.384, 16.976], [8.767, 6.334, 12.61], [0.917, 9.801, 17.577], [0.628, 8.431, 22.628], [4.166, 7.007, 18.929], [4.381, 8.214, 17.114], [8.499, 10.276, 11.057], [7.618, 1.75, 21.09], [5.876, 9.583, 22.191], [9.281, 3.45, 17.783], [9.348, 6.334, 16.8], [5.87, 0.341, 20.609], [7.614, 5.626, 22.568], [7.623, 7.001, 21.095], [4.12, 0.374, 22.564], [2.364, 2.862, 20.811], [9.372, 0.341, 20.604], [2.359, 5.59, 20.613], [5.047, 8.032, 15.11], [5.41, 3.977, 15.057], [3.274, 9.643, 16.086], [6.092, 6.324, 13.417], [0.617, 5.623, 22.573], [2.374, 9.583, 22.196], [7.687, 1.199, 18.882], [9.365, 2.868, 20.803], [0.995, 4.601, 17.898], [7.45, 2.129, 15.149], [2.32, 1.734, 16.654], [7.618, 6.48, 18.867], [4.679, 4.839, 11.551], [0.427, 2.613, 15.277], [2.301, 8.204, 14.116], [0.599, 2.879, 17.246], [9.328, 2.788, 14.223], [5.114, 1.144, 9.869], [3.912, 9.353, 14.123], [1.476, 8.867, 15.971], [10.249, 9.757, 13.662], [8.881, 8.885, 18.158], [7.783, 7.352, 15.159], [6.186, 7.762, 10.331], [5.221, 5.783, 14.914], [0.843, 5.996, 13.954], [5.409, 2.036, 15.216]]}, "run_times": ["melt and quench of 2 cells with the learned potential PET-MAD, 64 runs (163 atoms): 2,509 to 5,820 s each on 4 vCPUs (AMD EPYC, Intel Xeon).", "r²SCAN relaxation, 128 runs (163 atoms): 96 to 949 s each on 16 vCPUs (AMD EPYC, Intel Xeon).", "HSE06 single point, 4 runs (163 atoms): 372 to 1,101 s each on 16 vCPUs (AMD EPYC, Intel Xeon)."]}